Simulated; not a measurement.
{"formula": "LaZn5Ga7", "space_group": "Imm2", "property": "relaxed structure and formation energy", "method": {"name": "r²SCAN", "program": "dft", "known_error": "On alloys and other crystals with few anions or none in our tests, it missed measured formation enthalpies by 0.05 eV per atom and volumes by 1.5% on average. Its competing phases and elements may have used any of our builds. Put on one zero, their energies agreed within 0.13 meV per atom in nine of ten, but about one magnetic run in fifty ended in another state."}, "notes": ["A learned potential took the relaxation's first steps, and DFT finished it. No distortion of lower symmetry was looked for, except any that an order of spins or orbitals brings, so the crystal may be unstable against one.", "The hull is built from a list of measured and predicted phases of these elements, in the same method. Most of those were relaxed by a learned potential and then loosely by DFT, which in a few left the potential's cell as it was.", "The states at the Fermi level are averaged over about 0.1 eV.", "A label such as Zn1 counts that element's sites, in the structure's order.", "The formation energy is relative to double hcp La, hcp Zn and α-Ga.", "Our list of phases has no other structure of this formula, so none was compared."], "values": {"formation_energy_eV_per_atom": -0.141, "energy_above_hull_meV_per_atom": 101, "cohesive_energy_eV_per_atom": 2.54, "band_gap_eV": 0.0, "states_at_fermi_level_per_eV_per_atom": 0.33, "unenhanced_sommerfeld_coefficient_mJ_per_K2_per_mol_of_atoms": 0.77, "density_g_per_cm3": 7.0, "volume_Å3_per_atom": 17.42, "magnetic_order": "none", "dimensions_of_bonding": 3, "is_polar": true, "nearest_neighbours_Å": {"Ga–Ga": 2.62, "Zn–Zn": 2.64, "Zn–Ga": 2.66, "La–Ga": 3.17}, "neighbours": {"La": "10 Ga at 3.17 to 3.41 Å and 10 Zn (2 at 3.45 and 8 at 3.47 Å)", "Zn1": "4 Zn at 2.64 Å, 6 Ga (2 at 2.71, 2 at 2.84 and 2 at 3.05 Å) and 2 La at 3.45 Å", "Zn2": "3 Zn (1 at 2.64, 1 at 2.80 and 1 at 2.82 Å), 7 Ga at 2.66 to 2.83 Å and 2 La at 3.47 Å [icosahedron]", "Ga1": "5 Ga (1 at 2.62, 2 at 2.92 and 2 at 3.07 Å), 4 Zn at 2.83 Å and 1 La at 3.17 Å", "Ga2": "3 Ga (1 at 2.62 and 2 at 2.94 Å), 6 Zn (4 at 2.79 and 2 at 3.05 Å) and 1 La at 3.19 Å", "Ga3": "4 Zn at 2.69 Å, 6 Ga (2 at 2.71, 2 at 2.85 and 2 at 3.07 Å) and 2 La at 3.41 Å [distorted icosahedron]", "Ga4": "5 Zn (2 at 2.66, 2 at 2.69 and 1 at 2.71 Å), 5 Ga at 2.71 to 3.10 Å and 2 La at 3.37 Å", "Ga5": "4 Ga (1 at 2.63, 1 at 2.85 and 2 at 3.10 Å), 5 Zn (2 at 2.79, 2 at 2.82 and 1 at 2.84 Å) and 1 La at 3.17 Å"}, "lowest_mixture_of_other_formulas": [{"formula": "LaZnGa6", "space_group": "P4/mmm", "share_of_atoms": 0.41, "formation_energy_eV_per_atom": -0.372, "structure_is_from": "Alexandria"}, {"formula": "LaZn13", "space_group": "Fm-3c", "share_of_atoms": 0.359, "formation_energy_eV_per_atom": -0.249, "structure_is_from": "the Materials Project"}, {"formula": "Ga", "share_of_atoms": 0.231}], "energy_above_that_mixture_meV_per_atom": 101}, "structure": {"cell": {"a": 5.621, "b": 8.969, "c": 8.982}, "sites": [["La", "2a", 0, 0, 0], ["Zn", "2b", 0, 0.5, 0.2771], ["Zn", "8e", 0.2488, 0.2527, 0.2473], ["Ga", "2a", 0, 0, 0.3531], ["Ga", "2a", 0, 0, 0.6447], ["Ga", "2b", 0, 0.5, 0.7155], ["Ga", "4d", 0, 0.2923, 0.4962], ["Ga", "4d", 0, 0.3534, 0.9973]], "relaxed_in": "r²SCAN", "before_relaxation": {"source": "a calculated one from the Alexandria database", "space_group": "Imm2", "cell": {"a": 5.77, "b": 9.061, "c": 9.042}, "sites": [["La", "2a", 0, 0, 0], ["Zn", "2b", 0, 0.5, 0.2769], ["Zn", "8e", 0.248, 0.2521, 0.2475], ["Ga", "2a", 0, 0, 0.3515], ["Ga", "2a", 0, 0, 0.6435], ["Ga", "2b", 0, 0.5, 0.7176], ["Ga", "4d", 0, 0.293, 0.4967], ["Ga", "4d", 0, 0.3529, 0.9984]]}}, "notes_on_the_results": {"notes": ["No lower state came from starting with parallel spins."]}, "run_times": {"relaxation_and_ground_state": ["The learned potential PET-MAD, first guess at the structure, which DFT may not use (13 atoms): 14 s on 4 vCPUs (AMD EPYC).", "r²SCAN single point, 4 runs (13 atoms): from 16 s (144 k-points, light settings) to 30 s (144 k-points, spin-polarised, light settings) on 4 vCPUs (AMD EPYC), summing to 96 s.", "r²SCAN single point (13 atoms, 384 k-points): 14 s on 16 vCPUs (AMD EPYC).", "r²SCAN relaxation, 2 runs (13 atoms, 5 steps): 14 s (180 k-points) and 24 s (384 k-points) on 16 vCPUs (AMD EPYC).", "r²SCAN single point with band energies (13 atoms, 180 k-points, bands at 195 k-points): 37 s on 16 vCPUs (Intel Xeon).", "Together these used 31 vCPU-minutes."]}}